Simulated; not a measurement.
{"formula": "Ba2PF", "space_group": "P3m1", "property": "orbital make-up of the electronic states", "method": {"name": "r²SCAN+rVV10, with Löwdin's projections of the states", "program": "our DFT code", "known_error": "In our tests on 61 crystals, our DFT code and VASP agreed within 0.05 eV on a centre and 1 point on a share nine times in ten, but another choice of orbitals often changes a share by 10 to 60% of itself, and typically moves a centre by 0.1 eV, or by 0.3 for an early metal's d and 0.7 for a metal's p."}, "notes": ["Our DFT code projects the states on free atoms' orbitals, made orthogonal by Löwdin's method, and our own script averages over energy, so counts and shares are approximate.", "A shell's centre is the mean energy of the middle 80% of its filled states, over all its element's atoms, and its marks are the means around their 10% and 90% points. Its count includes its share of the bonds, so a formally empty shell has one too.", "What a shell has below the lowest energy that is counted, as in the 2s bands of N, O and F, is left out, so its count can be short.", "Energies are from the valence-band top, and states are counted down to −12 eV, or −17 for Ba 5p. A shell may have gaps between its marks, so its centre is a mean and needn't be a level. Weight in a distant band can pull a mark far out, and the centre too.", "The shares of the highest filled and the lowest empty state are means over any states that are degenerate with them. Those within 0.3 eV can differ, since a flatter band nearby can outweigh that state.", "The empty d shell of Ba is projected on for the shares, and not for the counts.", "The d shell of Ba is wide enough to take in part of the neighbours' states, so its weight in the filled states can be too high.", "These states are calculated without spin–orbit coupling, which would split Ba 5p.", "The remaining notes are on the crystal's structure and ground state.", "The gap in r²SCAN+rVV10 is typically 20 to 30% too narrow, by our tests."], "caution": "Some of these results are doubtful; see the notes after them.", "values": {"filled_shells": {"Ba 5p": {"electrons_per_atom": 6.0, "centre_eV": -12.65, "lower_mark_eV": -13.0, "upper_mark_eV": -12.1}, "P 3p": {"electrons_per_atom": 4.8, "centre_eV": -0.33, "lower_mark_eV": -0.8, "upper_mark_eV": -0.1}, "F 2p": {"electrons_per_atom": 5.7, "centre_eV": -5.08, "lower_mark_eV": -5.2, "upper_mark_eV": -5.0}}, "shares_within_0.3_eV_of_the_valence_band_top_percent": {"P 3p": 69, "Ba 5d": 25, "the rest": 5}, "shares_within_0.3_eV_of_the_conduction_band_bottom_percent": {"P 3p": 11, "Ba 5d": 8, "F 2p": 1, "the rest": 81}, "shares_of_the_highest_filled_state_percent": {"P 3p": 70, "Ba 5d": 27, "the rest": 3}, "shares_of_the_lowest_empty_state_percent": {"P 3p": 5, "Ba 5d": 1, "the rest": 94}}, "structure": {"cell": {"a": 4.583, "c": 7.153}, "sites": [["Ba", "1a", 0, 0, 0], ["Ba", "1b", "1/3", "2/3", 0.4779], ["P", "1c", "2/3", "1/3", 0.217], ["F", "1a", 0, 0, 0.6343]], "relaxed_in": "r²SCAN+rVV10", "starting_structure": "a calculated one from the Alexandria database"}, "ground_state": {"method": "r²SCAN+rVV10", "program": "our DFT code", "energy_above_hull_meV_per_atom": 118, "magnetic_order": "none"}, "notes_on_the_results": {"notes": ["The highest energy at which Ba 5p holds most of the states is −12.33 eV, and the next band begins 4.55 eV above that.", "The rest of the states lies in shells that aren't named, such as most elements' outer s, or in no orbital, as between the atoms. At the conduction-band bottom it is so large that the named shells are a poor description. Most metals' empty p shells aren't projected on, so their neighbours' counts and shares take in part of that weight."]}, "run_times": {"this_property": ["Our DFT code, r²SCAN+rVV10 single point with density of states, 2 runs (4 atoms, 196 k-points, 1,568-point k-mesh for the density of states): 32 to 34 s each on 4 vCPUs (AMD EPYC).", "Of these, the runs added for the analysis of the shells (methods run: r²SCAN+rVV10) used 2.1 vCPU-minutes.", "Of these, the runs added for the analysis of the band edges (methods run: r²SCAN+rVV10) used 2.3 vCPU-minutes.", "A calculation may also rest on runs that weren't added for it."]}}